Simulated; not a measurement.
{"formula": "InF3", "space_group": "R-3c", "property": "quasiparticle band gap", "method": {"name": "G₀W₀ from r²SCAN, without phonons or spin–orbit coupling, but for the values that name the coupling", "program": "dft", "known_error": "In our tests on 11 crystals to which it gave over 7 eV, G₀W₀ from r²SCAN missed the measured band gap by 0.45 eV on average and by up to 0.9, and was too wide in all five oxides and too narrow in three of four fluorides."}, "notes": ["For the gap with spin–orbit coupling, each band edge is moved as the coupling moves it in r²SCAN.", "Excitons absorb light below this gap: in our calculations on halides by 0.1 eV in a network with a narrow gap, as in PbI₂, and by 0.5 to 2.3 eV where the gap is wide or the complexes are separate, as in NaCl, LiF and Cs₂TiBr₆.", "The DFT code gives the quasiparticle levels, and our own scripts extrapolate them in plane waves and k-points and interpolate them onto a denser mesh of k-points.", "Coordinates of k are in the reciprocal axes of the conventional cell."], "caution": "Some of these results are doubtful; see the notes after them.", "values": {"band_gap_eV": 8.56, "gap_type": "indirect, but nearly direct", "valence_top_at": "zone-boundary point k = (0, 0.5, 1)", "conduction_bottom_at": "Γ", "least_direct_gap_eV": 8.59, "least_direct_gap_at": "Γ", "numerical_error_eV": 0.1, "quasiparticle_weight_at_valence_top": 0.8, "quasiparticle_weight_at_conduction_bottom": 0.87, "gap_between_the_same_states_in_r²SCAN_eV": 5.21, "gap_between_the_same_states_with_bare_exchange_eV": 16.3, "band_gap_with_spin_orbit_eV": 8.56, "least_direct_gap_with_spin_orbit_eV": 8.58}, "measured": ["Measured: band gap 8.2 eV."], "structure": {"cell": {"a": 5.294, "c": 14.604}, "sites": [["In", "6b", 0, 0, 0], ["F", "18e", 0.3667, 0, 0.25]], "relaxed_in": "r²SCAN", "starting_structure": "a measured one from the Crystallography Open Database"}, "ground_state": {"method": "r²SCAN", "program": "dft", "energy_above_hull_meV_per_atom": 0, "band_gap_eV": 5.13, "magnetic_order": "none"}, "notes_on_the_results": {"notes": ["Other k-points, in another valley or along a flat band, lie so near an edge in energy that whether the gap is direct is too close to tell. Taken at face value, the valence band is about as high at a point near k = (0, 0.25, 0.5) as at the zone-boundary point k = (0, 0.5, 1).", "In r²SCAN, G₀W₀'s two edge states lie 0.07 eV farther apart than r²SCAN's own band edges.", "On 64 k-points, with the screening and the empty bands cut off at 100 eV, G₀W₀'s gap is an unconverged 7.99 eV. Extrapolating the mesh, from 27 and 64 points, changes that by −0.02 eV. Extrapolating the basis, by runs with harder PAW files and cutoffs of up to 400 eV on a coarser mesh, and by a remainder that is fitted to higher cutoffs in small cells, changes it by +0.59 eV. The numerical error is about ±0.10 eV, mostly from the basis.", "Leaving out phonons usually makes so wide a gap wider than the real one, but G₀W₀ itself can fall short here, and the two errors then partly cancel: against measured gaps with the phonons' narrowing removed, G₀W₀ from r²SCAN was 0.3 eV too narrow in MgO and 0.9 in LiF.", "Spin–orbit coupling changes r²SCAN's gap by under 0.02 eV."]}, "run_times": {"this_property": ["G₀W₀@r²SCAN quasiparticle energies with their ground state, 5 runs (8 atoms): from 3 s (4 k-points, 302 bands, 100 eV screening cutoff) to 13 s (4×4×4 k-mesh, 302 bands, 100 eV screening cutoff) on 4 vCPUs (AMD EPYC), summing to 40 s.", "G₀W₀@r²SCAN quasiparticle energies with their ground state (8 atoms, 4 k-points, 2,189 bands, 400 eV screening cutoff): 45 s on 16 vCPUs (AMD EPYC).", "r²SCAN single point with band energies (8 atoms, 108 k-points, bands at 12 k-points): 4 s on 4 vCPUs (AMD EPYC).", "r²SCAN+SOC single point with band energies (8 atoms, 108 k-points, with a search for the band edges over many further k-points): 4 s on 16 vCPUs (AMD EPYC).", "Together these used 16 vCPU-minutes."]}}